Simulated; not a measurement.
{"formula": "CeNpPO", "space_group": "Cmc2_1", "property": "relaxed structure and formation energy", "method": {"name": "r²SCAN+rVV10", "program": "dft", "known_error": "On compounds of Pa to Cm in our tests, with or without rVV10, it missed over 50 measured formation enthalpies by 0.07 to 0.08 eV per atom and 147 volumes by 2.2% on average."}, "notes": ["A learned potential took the relaxation's first steps, and DFT finished it. No distortion of lower symmetry was looked for, except any that an order of spins or orbitals brings, so the crystal may be unstable against one.", "The values with spin–orbit coupling rest on a further run, with no atom moved and the spins started along c. All the others leave it out. With Pa to Cm we haven't tested the coupling's effect on the formation energy against measurement, and it can differ much between functionals and between programs.", "The hull is built from a list of measured and predicted phases of these elements, in the same method. Most of those were relaxed by a learned potential and then loosely by DFT, which in a few left the potential's cell as it was.", "In our tests the cohesive energies of Th to Cm missed by up to 1 eV per atom.", "The states at the Fermi level are averaged over about 0.1 eV.", "The crystal's relaxation began in space group Pmc2_1 with 8 atoms in the primitive cell, and didn't keep that symmetry.", "Our list of phases has no other structure of this formula, so none was compared.", "r²SCAN leaves the 4f electron of trivalent Ce at the Fermi level, which can make an insulator a metal. A partly filled 4f shell has several states in r²SCAN, and a calculation can end in one that is up to 0.1 eV per atom above the lowest.", "A partly filled 5f shell has several states in r²SCAN, and a calculation can end in one that is up to 0.1 eV per atom above the lowest, with another gap and another ranking of the magnetic orders. In our tests, r²SCAN's volumes for metals with moments on uranium, plutonium or americium ran from 6% too small to 15% too large. An order of the 5f electrons can distort a crystal far more here than it really does: in our tests it strained a cubic one by 3.5%.", "The moments on neptunium are the spins alone, without the orbital moment, which opposes the spin and is usually as large or larger. The real moments on neptunium, and their order, may be quite different, and in many such metals they vanish.", "Neptunium has no stable isotope, so this crystal is radioactive.", "DFT can miss strong correlation in the 5f bands of neptunium, so the real states at the Fermi level may be quite different.", "r²SCAN+rVV10 can give a metal moments that are too large, or that the real one lacks, and can choose the wrong order.", "The moment on Ce is the spin alone, without the orbital moment, which opposes the spin and is usually larger."], "caution": "Some of these results are doubtful; see the notes after them.", "structure": {"cell": {"a": 4, "b": 15.294, "c": 5.971}, "sites": [["Ce", "4a", 0, 0.173, 0], ["Np", "4a", 0, 0.4414, 0.0556], ["P", "4a", 0, 0.1844, 0.4997], ["O", "4a", 0, 0.4161, 0.428]], "relaxed_in": "r²SCAN+rVV10", "before_relaxation": {"source": "a calculated one from the Open Quantum Materials Database", "space_group": "Pmc2_1", "cell": {"a": 4.351, "b": 7.858, "c": 6.015}, "sites": [["Ce", "2a", 0, 0.1902, 0], ["Np", "2b", 0.5, 0.3841, 0.4445], ["P", "2a", 0, 0.172, 0.5015], ["O", "2b", 0.5, 0.3275, 0.0622]]}}, "values": {"formation_energy_eV_per_atom": -2.145, "energy_above_hull_meV_per_atom": 162, "cohesive_energy_eV_per_atom": 6.06, "band_gap_eV": 0.0, "states_at_fermi_level_per_eV_per_atom": 0.9, "unenhanced_sommerfeld_coefficient_mJ_per_K2_per_mol_of_atoms": 2.12, "density_g_per_cm3": 7.71, "volume_Å3_per_atom": 22.83, "magnetic_order": "ferromagnetic", "kind_of_order_is_decided_in_this_method": false, "net_moment_μB_per_formula_unit": 5.73, "formation_energy_with_spin_orbit_eV_per_atom": -2.114, "band_gap_with_spin_orbit_eV": 0.0, "states_at_fermi_level_with_spin_orbit_per_eV_per_atom": 0.9, "dimensions_of_bonding": 3, "is_polar": true, "nearest_neighbours_Å": {"Np–O": 2.26, "Ce–O": 2.46, "Np–P": 2.79}, "neighbours": {"Ce": "2 O at 2.46 Å (109° apart) and 4 P (2 at 2.96 and 2 at 2.99 Å) [CeO₂P₄ octahedron, angles 82 to 109°]", "Np": "2 O at 2.26 and 2.31 Å (119° apart), 2 P at 2.79 Å and 2 Np at 3.48 Å [NpO₂P₂, with angles of 90, 91, 119 and 128°]", "P": "2 Np at 2.79 Å and 4 Ce (2 at 2.96 and 2 at 2.99 Å)", "O": "2 Np at 2.26 and 2.31 Å and 2 Ce at 2.46 Å"}, "shortest_distances_of_other_pairs_Å": {"Ce–Np": 3.76, "Ce–Ce": 4.0}, "lowest_mixture_of_other_formulas": [{"formula": "Ce2O3", "space_group": "Ia-3", "share_of_atoms": 0.417, "formation_energy_eV_per_atom": -3.666, "structure_is_from": "the Materials Project"}, {"formula": "CeNp5P6", "space_group": "C2/m", "share_of_atoms": 0.4, "formation_energy_eV_per_atom": -1.516, "structure_is_from": "Alexandria"}, {"formula": "CeP", "space_group": "Fm-3m", "share_of_atoms": 0.1, "formation_energy_eV_per_atom": -1.735, "structure_is_from": "the Materials Project"}, {"formula": "Np", "share_of_atoms": 0.083}], "energy_above_that_mixture_meV_per_atom": 162}, "notes_on_the_results": {"notes": ["Through its 4 P and 2 O, Ce shares edges with 6 Ce and 3 Np, and corners with 2 Ce (Ce–P–Ce 173°) and 6 Np. Through its 2 P and 2 O, Np shares edges with 3 Ce, and corners with 6 Ce and 4 Np (Np–O/P–Np 91 to 99°).", "The formation energy is relative to fcc Ce, α-Np, black P (measured enthalpies usually start from red P or else from white P, which lies higher) and O₂ molecules.", "The magnetic order is undecided, since the lowest states are too close to rank with confidence."]}, "run_times": {"relaxation_and_ground_state": ["The learned potential PET-OMat, first guess at the structure, which DFT may not use (8 atoms): 8 s on 4 vCPUs (AMD EPYC).", "r²SCAN+rVV10 single point (8 atoms, 48 k-points, spin-polarised): 5.8 min on 4 vCPUs (Intel Xeon).", "r²SCAN+rVV10 single point, 49 runs (spin-polarised): from 47 s (8 atoms, 224 k-points, light settings) to 27 min (16 atoms, 252 k-points) on 16 vCPUs, summing to 4.6 h.", "r²SCAN+rVV10 relaxation, with its SCF unconverged, 12 runs (spin-polarised): from 3.7 min (8 atoms, 210 k-points) to 14 min (16 atoms, 252 k-points) on 16 vCPUs (Intel Xeon), summing to 98 min.", "r²SCAN+rVV10 relaxation, 3 runs (8 atoms, spin-polarised): from 11 min (450 k-points, 6 steps) to 15 min (210 k-points, 7 steps) on 16 vCPUs (Intel Xeon), summing to 40 min.", "r²SCAN+rVV10 relaxation, 11 runs (16 atoms, spin-polarised): from 12 min (120 k-points, 2 steps) to 2.5 h (252 k-points, 8 steps) on 32 vCPUs (Intel Xeon), summing to 9.8 h.", "r²SCAN+rVV10 relaxation, stopped by an error (16 atoms, 120 k-points, spin-polarised): 5.1 min on 16 vCPUs (Intel Xeon).", "r²SCAN+rVV10 single point, with its SCF unconverged (16 atoms, 120 k-points, spin-polarised, light settings): 2.9 min on 16 vCPUs (Intel Xeon).", "r²SCAN+rVV10 single point with band energies, 3 runs (8 atoms, 480 k-points, spin-polarised): from 20 min (bands at 48 k-points) to 25 min (bands at 11 k-points) on 16 vCPUs (Intel Xeon), summing to 66 min.", "r²SCAN+rVV10 single point with density of states (8 atoms, 108 k-points, 864-point k-mesh for the density of states, spin-polarised): 6.7 min on 16 vCPUs (Intel Xeon).", "r²SCAN+rVV10+SOC single point with density of states, with its SCF unconverged (8 atoms, 108 k-points, 864-point k-mesh for the density of states): 48 min on 16 vCPUs (Intel Xeon).", "r²SCAN+rVV10+SOC single point with density of states (8 atoms, 108 k-points, 864-point k-mesh for the density of states): 30 min on 32 vCPUs (Intel Xeon).", "Together these used 475 vCPU-hours."]}}